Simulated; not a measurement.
{"formula": "ZnMnCr2F8", "space_group": "C2/m", "property": "Bader charges", "method": {"name": "r²SCAN+U (U = 1.7 eV on Mn and 1 eV on Cr), with Bader's analysis of the density", "program": "our DFT code", "known_error": "In our tests on over 100 crystals, our DFT code's and VASP's mean charges of an element differed by 0.01 e in the median, and by about 0.3 e at most, in perchlorates, where our DFT code's match a calculation with all the electrons."}, "notes": ["A Bader charge is not an oxidation state: in a salt it's usually smaller, and in an alloy it also counts how the atoms share the space.", "Our own script averages the atoms' charges, and gives any maximum of the density on a bond between two like atoms of a non-metal or metalloid to those atoms.", "The remaining notes are on the crystal's structure and ground state.", "In our tests on five chlorides and bromides, the gap in r²SCAN with a U was up to 1.5 eV too narrow. We have tested no fluoride, whose gap may be several eV too narrow.", "r²SCAN+U can choose the wrong magnetic order, or give one to a crystal that really has none."], "caution": "The crystal's structure or ground state is in some doubt; see the notes after the results.", "structure": {"cell": {"a": 6.852, "b": 6.616, "c": 6.707, "beta": 94.84}, "sites": [["Zn", "2a", 0, 0, 0], ["Mn", "2c", 0, 0, 0.5], ["Cr", "4i", 0.4958, 0, 0.2455], ["F", "4i", 0.2893, 0, 0.0203], ["F", "4i", 0.3018, 0, 0.5256], ["F", "8j", 0.0004, 0.1976, 0.2418]], "relaxed_in": "r²SCAN+U (U = 1.7 eV on Mn and 1 eV on Cr)", "starting_structure": "a calculated one from the Alexandria database"}, "values": {"mean_charges_e": {"Zn": 1.53, "Mn": 1.66, "Cr": 1.61, "F": -0.8}, "mean_basin_volumes_Å3": {"Zn": 8.8, "Mn": 10.3, "Cr": 10.7, "F": 13.9}}, "ground_state": {"method": "r²SCAN+U", "program": "our DFT code", "energy_above_hull_meV_per_atom": 45, "magnetic_order": "ferrimagnetic", "kind_of_order_is_decided_in_this_method": false}, "notes_on_the_results": {"notes": ["The remaining notes are on the crystal's structure and ground state.", "The magnetic order is undecided, since the lowest states are too close to rank with confidence.", "The gap depends on the order: in r²SCAN+U and on the same k-points, another state, with opposed spins and no net moment, has a gap that is 0.06 eV wider."]}, "run_times": {"this_property": ["Our DFT code, r²SCAN+U single point with Bader charges (12 atoms, 256 k-points, spin-polarised): 32 s on 16 vCPUs (AMD EPYC)."]}}